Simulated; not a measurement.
{"formula": "Tl2AgSrCl5", "space_group": "Cmc2_1", "property": "orbital make-up of the electronic states", "method": {"name": "r²SCAN+rVV10, with Löwdin's projections of the states", "program": "our DFT code", "known_error": "In our tests on 61 crystals, our DFT code and VASP agreed within 0.05 eV on a centre and 1 point on a share nine times in ten, but another choice of orbitals often changes a share by 10 to 60% of itself, and typically moves a centre by 0.1 eV, or by 0.3 for an early metal's d and 0.7 for a metal's p."}, "notes": ["Our DFT code projects the states on free atoms' orbitals, made orthogonal by Löwdin's method, and our own script averages over energy, so counts and shares are approximate.", "A shell's centre is the mean energy of the middle 80% of its filled states, over all its element's atoms, and its marks are the means around their 10% and 90% points. Its count includes its share of the bonds, so a formally empty shell has one too.", "Energies are from the valence-band top, and states are counted down to −12 eV, or −17 for Tl 6s, Tl 6p and Cl 3p. A shell may have gaps between its marks, so its centre is a mean and needn't be a level. Weight in a distant band can pull a mark far out, and the centre too.", "The shares of the highest filled and the lowest empty state are means over any states that are degenerate with them. Those within 0.3 eV can differ, since a flatter band nearby can outweigh that state.", "The rest of the states lies in shells that aren't named, such as most elements' outer s, or in no orbital, as between the atoms. Most metals' empty p shells aren't projected on, so their neighbours' counts and shares take in part of that weight.", "The empty d shell of Sr is projected on for the shares, and not for the counts.", "The d shell of Sr is wide enough to take in part of the neighbours' states, so its weight in the filled states can be too high.", "These states are calculated without spin–orbit coupling, which would split Tl 6p.", "The remaining notes are on the crystal's structure and ground state.", "r²SCAN+rVV10 puts Cu's and Ag's filled d levels too high, so such a compound's gap is typically 1 to 2 eV too narrow, and can close.", "With spin–orbit coupling a gap in r²SCAN+rVV10 is usually too narrow, so it needn't be nearer the real one than the gap without."], "structure": {"cell": {"a": 4.336, "b": 18.173, "c": 12.842}, "sites": [["Tl", "4a", 0, 0.1083, 0], ["Tl", "4a", 0, 0.1222, 0.3829], ["Ag", "4a", 0, 0.4856, 0.2277], ["Sr", "4a", 0, 0.2061, 0.6819], ["Cl", "4a", 0, 0.0504, 0.6375], ["Cl", "4a", 0, 0.2884, 0.0329], ["Cl", "4a", 0, 0.3071, 0.3284], ["Cl", "4a", 0, 0.3638, 0.6864], ["Cl", "4a", 0, 0.4969, 0.922]], "relaxed_in": "r²SCAN+rVV10", "starting_structure": "a calculated one from the Alexandria database"}, "values": {"filled_shells": {"Tl 6s": {"electrons_per_atom": 2.0, "centre_eV": -3.25, "lower_mark_eV": -4.8, "upper_mark_eV": -0.5}, "Tl 6p": {"electrons_per_atom": 0.8, "centre_eV": null, "lower_mark_eV": null, "upper_mark_eV": -1.4}, "Ag 4d": {"electrons_per_atom": 9.9, "centre_eV": -1.67, "lower_mark_eV": -3.3, "upper_mark_eV": -0.4}, "Cl 3p": {"electrons_per_atom": 5.6, "centre_eV": -2.22, "lower_mark_eV": -3.7, "upper_mark_eV": -0.7}}, "shares_within_0.3_eV_of_the_valence_band_top_percent": {"Cl 3p": 48, "Ag 4d": 42, "Tl 6s": 7, "Tl 6p": 1, "the rest": 1}, "shares_within_0.3_eV_of_the_conduction_band_bottom_percent": {"Tl 6p": 60, "Cl 3p": 8, "Sr 4d": 3, "Tl 6s": 1, "the rest": 28}, "shares_of_the_highest_filled_state_percent": {"Ag 4d": 51, "Cl 3p": 47, "the rest": 1}, "shares_of_the_lowest_empty_state_percent": {"Tl 6p": 58, "Cl 3p": 3, "Sr 4d": 1, "Tl 6s": 1, "the rest": 36}}, "ground_state": {"method": "r²SCAN+rVV10", "program": "our DFT code", "energy_above_hull_meV_per_atom": 36, "magnetic_order": "none"}, "notes_on_the_results": {"notes": ["Part of Tl 6p lies far down, among the s bands, which pull its lower mark down to −14.4 eV, and can pull its centre too, which comes out at −4.92 eV, so neither is given as a value."]}, "run_times": {"this_property": ["Our DFT code, r²SCAN+rVV10 single point with density of states, 2 runs (18 atoms, 108 k-points, 845-point k-mesh for the density of states): 2.1 to 4.0 min each on 16 vCPUs (Intel Xeon).", "Of these, the runs added for the analysis of the shells (methods run: r²SCAN+rVV10) used 64 vCPU-minutes.", "Of these, the runs added for the analysis of the band edges (methods run: r²SCAN+rVV10) used 34 vCPU-minutes.", "A calculation may also rest on runs that weren't added for it."]}}